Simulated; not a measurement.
{"material": "amorphous In₁₀S₇₁Se₁₉", "family": "infrared chalcogenide glasses", "design": {"base": "S", "second": "Se", "second_percent": 19, "third": "In", "third_percent": 10, "fourth": null, "fourth_percent": 0}, "nominal_atomic_percent": {"In": 10.0, "S": 71.0, "Se": 19.0}, "method": "One cell of this glass, which learned potentials quenched from the melt and DFT then relaxed. One cell's values scatter about the glass's. The melts were cooled under a load, which was chosen to bring six trial glasses near their measured densities. So fast a quench leaves more disorder than a real glass has, and the composition may really crystallise or unmix. VASP then calculated the cells in r²SCAN+rVV10 at one k-point, without spin. A cell counts as relaxed if no force is over 0.15 eV/Å. A learned potential proposes how the ions follow a strain or a field, and directions in which it slides are pinned. That can leave one cell's modulus a fifth too high. The moduli are Voigt's averages, an upper bound. Neighbours are counted within 0.4 Å of the sum of their covalent radii but not across four-membered rings, and their means are over the atoms. The mean bond length averages each kind of bond's median. The formation energy is from the elements' crystals and molecules, whose runs had their own cutoff and k-meshes, with no correction. The electrons' responses are plain r²SCAN's. The spectrum is of independent electrons on a finer mesh, with the empty bands raised by HSE06's shift. Tauc's line is fitted where α is 100,000 to 400,000 per cm. The index is at 1550 nm, from that spectrum alone. The index leaves out the defects' absorption, below the Tauc gap or under 0.25 eV in r²SCAN. A nearly gapless cell's index can be a fifth from the others'.", "check_against_measurements": {"summary": "Against measurements on chalcogenide films and glasses, this method's mean error, and its root-mean-square error in a change, were: density 3% low and 4% (32 cases, and 1 with no value); Young's modulus 14% low and 20% (32 cases); index 7% high and 11% (18 cases); dielectric constant κ 4% high and 24% (8 cases, and 2 with no value); Tauc gap 22% low and 29% (27 cases). Over amorphous materials of all sorts, they were 1% high and 2% for 50 bond lengths, and 1% high and 13% for 53 coordination numbers. Between like materials the Tauc gap did no better than predicting no change. There were too few cases to judge dielectric constant κ. No formation energy or thermal conductivity was compared.", "properties": {"density": {"bar": "met", "least_change_taken_as_resolved": "10%"}, "Young's modulus": {"bar": "missed, with an error in a change of 20%, against a bar of 13% and 44% for predicting no change", "least_change_taken_as_resolved": "22%"}, "refractive index": {"bar": "missed, with an error in a change of 11%, against a bar of 3.5% and 22% for predicting no change", "least_change_taken_as_resolved": "13%"}, "mean bond length": {"bar": "missed, with an error in a change of 2.7% among films, against a bar of 2% and 22% for predicting no change", "least_change_taken_as_resolved": "4%"}, "mean coordination number": {"bar": "missed, with an error in a change of 13% (15% among films), against a bar of 10% and 69% for predicting no change", "least_change_taken_as_resolved": "17%"}}, "failed": {"Tauc gap, between like materials": "an error in a change of 29%, against a bar of 9% and 24% for predicting no change"}}, "atoms_in_the_cell": {"In": 10, "S": 71, "Se": 19}, "density_g_per_cm3": 2.93, "youngs_modulus_gpa": 12.838, "mean_coordination": 2.36, "mean_bond_length_angstrom": 2.286, "formation_energy_ev_per_atom": -0.049, "bulk_modulus_gpa": 10.16, "shear_modulus_gpa": 4.978, "failures": [], "structure_from_the_learned_potential": {"cubic_cell_side_angstrom": 13.998, "positions_angstrom": {"In": [[2.992, 2.168, 1.232], [3.549, 6.932, 3.1], [11.976, 3.007, 4.296], [13.659, 6.482, 3.128], [1.93, 10.044, 1.991], [5.004, 3.252, 3.73], [1.416, 3.52, 4.2], [13.316, 3.114, 0.866], [4.635, 12.475, 2.206], [0.452, 13.843, 3.034]], "S": [[11.206, 3.166, 2.008], [10.684, 9.334, 12.549], [5.364, 10.019, 8.232], [6.329, 13.059, 3.86], [12.102, 3.911, 8.14], [7.115, 6.686, 1.867], [1.448, 8.203, 3.637], [7.302, 11.921, 0.332], [1.362, 3.053, 9.33], [10.493, 12.93, 12.175], [7.665, 0.09, 2.731], [0.108, 10.709, 0.556], [1.571, 13.829, 9.62], [12.399, 5.374, 9.483], [0.813, 5.024, 12.26], [0.521, 12.367, 6.771], [10.479, 2.876, 10.753], [7.988, 4.96, 0.911], [5.274, 6.8, 7.154], [13.82, 10.012, 10.648], [3.698, 10.991, 13.081], [9.133, 4.152, 10.135], [5.516, 11.345, 6.624], [8.589, 12.722, 7.771], [10.444, 4.535, 7.0], [4.067, 12.73, 6.885], [7.968, 5.242, 12.929], [6.135, 4.765, 12.099], [8.547, 5.867, 4.803], [11.596, 12.552, 10.504], [11.017, 13.718, 3.745], [13.948, 1.55, 4.814], [4.317, 0.073, 0.198], [4.41, 5.505, 8.425], [2.069, 12.22, 12.706], [2.31, 7.928, 13.73], [10.857, 7.909, 11.116], [3.318, 9.118, 12.35], [7.831, 1.194, 9.879], [0.801, 1.053, 0.773], [13.441, 4.979, 5.1], [1.033, 4.594, 1.904], [8.806, 13.2, 5.841], [9.419, 0.205, 8.956], [7.647, 2.984, 9.027], [0.275, 1.356, 9.967], [4.847, 2.222, 6.967], [7.316, 6.653, 7.741], [5.838, 6.688, 11.177], [12.2, 12.898, 2.321], [6.863, 5.739, 3.647], [8.872, 9.664, 9.208], [12.773, 8.77, 5.997], [7.051, 13.292, 12.778], [3.077, 3.021, 10.318], [13.261, 11.713, 11.525], [8.222, 7.448, 6.126], [13.538, 11.985, 5.072], [4.923, 3.677, 1.301], [6.158, 0.874, 13.694], [8.704, 12.666, 1.64], [13.192, 3.809, 12.495], [9.032, 7.833, 10.179], [4.546, 9.906, 1.739], [10.649, 6.809, 0.831], [9.868, 2.185, 12.731], [11.211, 0.712, 13.004], [8.037, 10.951, 10.48], [3.124, 1.587, 3.681], [12.296, 8.42, 7.904], [4.093, 6.548, 10.223]], "Se": [[10.091, 2.623, 6.008], [10.231, 9.214, 3.518], [11.399, 7.587, 4.616], [13.769, 6.934, 8.719], [3.427, 5.069, 4.935], [2.402, 12.168, 3.509], [6.605, 2.601, 5.629], [1.385, 10.32, 7.233], [12.64, 7.808, 0.96], [12.329, 10.03, 1.967], [11.107, 12.506, 5.634], [3.769, 6.437, 0.536], [1.767, 10.343, 9.5], [5.723, 11.046, 10.087], [5.26, 8.893, 3.587], [9.407, 8.507, 0.143], [5.098, 0.361, 8.056], [2.914, 13.827, 11.372], [2.703, 3.965, 12.459]]}}, "structure_relaxed_by_dft": {"cubic_cell_side_angstrom": 14.079, "positions_angstrom": {"In": [[3.012, 2.375, 1.101], [3.678, 6.985, 3.108], [12.144, 3.046, 4.293], [13.799, 6.553, 3.11], [1.946, 10.063, 2.003], [5.122, 3.226, 3.665], [1.514, 3.564, 4.205], [13.424, 3.149, 0.808], [4.643, 12.543, 2.316], [0.681, 0.055, 2.944]], "S": [[11.315, 3.159, 1.995], [10.717, 9.346, 12.711], [5.211, 10.255, 8.502], [6.415, 12.964, 3.987], [12.188, 3.859, 8.155], [7.283, 6.678, 1.859], [1.531, 8.223, 3.695], [7.399, 12.028, 0.363], [1.544, 3.0, 9.321], [10.519, 13.025, 12.217], [7.584, 0.084, 2.821], [0.071, 10.691, 0.598], [1.501, 13.848, 9.731], [12.412, 5.292, 9.545], [0.933, 4.949, 12.252], [0.526, 12.371, 6.848], [10.472, 2.844, 10.809], [8.145, 4.997, 0.845], [5.2, 7.037, 7.296], [13.797, 10.003, 10.742], [3.627, 11.09, 13.242], [9.185, 4.129, 10.116], [5.358, 11.47, 6.798], [8.625, 12.763, 7.731], [10.556, 4.538, 7.003], [3.928, 12.89, 6.952], [8.059, 5.251, 12.934], [6.229, 4.757, 12.133], [8.528, 5.889, 4.869], [11.687, 12.656, 10.607], [11.229, 13.981, 3.753], [0.051, 1.561, 4.864], [4.371, 0.102, 0.304], [4.466, 5.566, 8.456], [2.017, 12.318, 12.931], [2.322, 7.982, 13.786], [10.805, 8.084, 11.09], [3.289, 9.211, 12.441], [7.881, 1.167, 9.82], [0.866, 1.096, 0.643], [13.61, 5.005, 5.093], [1.111, 4.593, 1.869], [9.085, 13.021, 5.798], [9.458, 0.192, 8.881], [7.646, 2.962, 9.022], [0.312, 1.376, 9.943], [4.845, 2.265, 6.903], [7.264, 6.935, 7.737], [5.738, 6.69, 11.336], [12.446, 13.027, 2.487], [6.91, 5.748, 3.614], [8.761, 9.862, 9.265], [12.812, 8.681, 6.033], [7.065, 13.34, 12.867], [3.211, 2.861, 10.362], [13.262, 11.687, 11.666], [8.155, 7.561, 6.043], [13.586, 12.014, 5.197], [5.083, 3.717, 1.241], [6.188, 0.872, 13.76], [8.734, 12.896, 1.651], [13.361, 3.781, 12.48], [8.948, 8.039, 10.261], [4.569, 9.971, 1.751], [10.831, 6.751, 0.923], [9.841, 2.171, 12.804], [11.201, 0.732, 13.095], [8.039, 11.21, 10.543], [3.155, 1.61, 3.534], [12.205, 8.34, 7.912], [4.04, 6.444, 10.32]], "Se": [[10.202, 2.65, 5.958], [10.301, 9.166, 3.544], [11.487, 7.508, 4.602], [13.701, 6.924, 8.799], [3.588, 5.07, 4.918], [2.341, 12.211, 3.579], [6.659, 2.452, 5.598], [1.272, 10.304, 7.4], [12.748, 7.874, 0.936], [12.358, 10.002, 2.077], [11.426, 13.013, 5.811], [3.806, 6.52, 0.524], [1.693, 10.336, 9.669], [5.7, 11.343, 10.285], [5.308, 9.005, 3.634], [9.503, 8.403, 0.175], [4.95, 0.464, 8.09], [2.827, 13.871, 11.53], [2.814, 3.891, 12.498]]}}, "run_times": ["melt and quench on a learned NEP in LAMMPS, and an anneal on PET-MAD-S 1.6, 6 runs (100 atoms): 745 to 1,237 s each on 4 vCPUs (AMD EPYC, Intel Xeon).", "r²SCAN+rVV10 relaxation in VASP, 6 runs (100 atoms): 560 to 1,387 s each on 16 vCPUs (AMD EPYC, Intel Xeon).", "r²SCAN response to a field in VASP, 2 runs (100 atoms): 2,329 to 3,803 s each on 16 vCPUs (AMD EPYC).", "a step, with no result, 2 runs: 237 to 366 s each on 16 vCPUs (AMD EPYC).", "r²SCAN+rVV10 elastic constants in VASP, with no result, 3 runs: 328 to 393 s each on 16 vCPUs (AMD EPYC).", "HSE06 levels in VASP, 4 runs (100 atoms): 165 to 2,019 s each on 16 vCPUs (AMD EPYC).", "r²SCAN optical spectrum in VASP, 4 runs (100 atoms): 579 to 1,224 s each on 16 vCPUs (AMD EPYC).", "r²SCAN response to a field in VASP, with no result, 2 runs: 95 to 108 s each on 16 vCPUs (AMD EPYC).", "r²SCAN+rVV10 elastic constants in VASP, 3 runs (100 atoms): 1,129 to 1,829 s each on 16 vCPUs (AMD EPYC)."]}